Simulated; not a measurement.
{"formula": "RbNiUS4", "space_group": "P2_1/m", "property": "relaxed structure and formation energy", "method": {"name": "r²SCAN", "program": "dft", "known_error": "On compounds of Pa to Cm in our tests, with or without rVV10, it missed over 50 measured formation enthalpies by 0.07 to 0.08 eV per atom and 147 volumes by 2.2% on average. Its competing phases and elements may have used any of our builds. Put on one zero, their energies agreed within 0.13 meV per atom in nine of ten, but about one magnetic run in fifty ended in another state."}, "notes": ["A learned potential took the relaxation's first steps, and DFT finished it. No distortion of lower symmetry was looked for, except any that an order of spins or orbitals brings, so the crystal may be unstable against one.", "The values with spin–orbit coupling rest on a further run, with no atom moved and the spins started along c. All the others leave it out. With Pa to Cm we haven't tested the coupling's effect on the formation energy against measurement, and it can differ much between functionals and between programs.", "The hull is built from a list of measured and predicted phases of these elements, in the same method. Most of those were relaxed by a learned potential and then loosely by DFT, which in a few left the potential's cell as it was.", "In our tests the cohesive energies of 22 transition metals missed by 0.4 eV per atom on average, and a compound carries its elements' errors in proportion.", "In our tests the cohesive energies of Th to Cm missed by up to 1 eV per atom.", "A label such as S1 counts that element's sites, in the structure's order.", "The formation energy is relative to bcc Rb, ferromagnetic fcc Ni, α-U and orthorhombic S₈.", "Our list of phases has no other structure of this formula, so none was compared.", "A partly filled 5f shell has several states in r²SCAN, and a calculation can end in one that is up to 0.1 eV per atom above the lowest, with another gap and another ranking of the magnetic orders.", "The moments on uranium are the spins alone, without the orbital moment, which opposes the spin and is usually as large or larger. The real moments on uranium, and their order, may be quite different, or they may vanish.", "Uranium has no stable isotope, so this crystal is radioactive.", "Without a U, r²SCAN can turn an insulating sulfide or selenide with moments into a metal, as r²SCAN did GaV₄S₈ in our tests, though most such metals had no gap in HSE06 either.", "r²SCAN can give a metal moments that are too large, or that the real one lacks, and can choose the wrong order."], "caution": "Some of these results are doubtful; see the notes after them.", "structure": {"cell": {"a": 6.542, "b": 5.924, "c": 9.06, "beta": 107.37}, "sites": [["Rb", "2e", 0.2535, 0.25, 0.0549], ["Ni", "2e", 0.7743, 0.25, 0.6703], ["U", "2e", 0.257, 0.25, 0.5545], ["S", "2e", 0.578, 0.25, 0.4263], ["S", "2e", 0.5577, 0.25, 0.8158], ["S", "4f", 0.0175, 0.5081, 0.6985]], "relaxed_in": "r²SCAN", "before_relaxation": {"source": "a calculated one from the Alexandria database", "left_out_as_compressed": true, "compared_with": "the relaxed cell, which is over 3% larger"}}, "values": {"formation_energy_eV_per_atom": -1.238, "energy_above_hull_meV_per_atom": 89, "cohesive_energy_eV_per_atom": 4.48, "band_gap_eV": 0.0, "states_at_fermi_level_per_eV_per_atom": 0.23, "unenhanced_sommerfeld_coefficient_mJ_per_K2_per_mol_of_atoms": 0.53, "density_g_per_cm3": 5.06, "volume_Å3_per_atom": 23.93, "magnetic_order": "antiferromagnetic", "kind_of_order_is_decided_in_this_method": true, "net_moment_μB_per_formula_unit": 0.0, "formation_energy_with_spin_orbit_eV_per_atom": -1.244, "band_gap_with_spin_orbit_eV": 0.0, "states_at_fermi_level_with_spin_orbit_per_eV_per_atom": 0.26, "dimensions_of_bonding": 3, "is_polar": false, "nearest_neighbours_Å": {"Ni–S": 2.17, "U–S": 2.59, "Rb–S": 3.29}, "neighbours": {"Rb": "8 S at 3.29 to 3.54 Å", "Ni": "4 S (2 at 2.17 and 2 at 2.20 Å) and 1 U at 3.23 Å [NiS₄ tetrahedron, angles 90 to 121°]", "U": "8 S at 2.59 to 3.14 Å and 1 Ni at 3.23 Å", "S1": "1 Ni at 2.20 Å, 3 U (1 at 2.69 and 2 at 3.14 Å) and 1 Rb at 3.40 Å", "S2": "1 Ni at 2.20 Å, 1 U at 2.59 Å and 3 Rb (2 at 3.29 and 1 at 3.35 Å)", "S3": "1 Ni at 2.17 Å, 2 U at 2.78 and 2.84 Å and 2 Rb at 3.49 and 3.54 Å"}, "shortest_distances_of_other_pairs_Å": {"Rb–Ni": 3.91}, "lowest_mixture_of_other_formulas": [{"formula": "RbUS3", "space_group": "Pm-3m", "share_of_atoms": 0.536, "formation_energy_eV_per_atom": -1.658, "structure_is_from": "Alexandria"}, {"formula": "Ni3S4", "space_group": "Fd-3m", "share_of_atoms": 0.25, "formation_energy_eV_per_atom": -0.484, "structure_is_from": "the Materials Project"}, {"formula": "RbNiUS3", "space_group": "Cmcm", "share_of_atoms": 0.214, "formation_energy_eV_per_atom": -1.484, "structure_is_from": "Alexandria"}], "energy_above_that_mixture_meV_per_atom": 89}, "notes_on_the_results": {"notes": ["The states at the Fermi level are averaged over about 0.1 eV. Its bands overlap so little that this average may be what gives it most of them, so they and the Sommerfeld coefficient are only rough.", "Through its 4 S, Ni shares edges with 4 U. Through its 8 S, U shares edges with 4 Ni and 4 U, and corners with 2 U. That count leaves out Rb.", "Any gap is under 0.05 eV, as the valence and conduction bands touch or nearly do. They are at most 0.02 eV apart. r²SCAN puts the filled 5f levels of uranium too high and the empty ones too low, which can close a gap.", "With spin–orbit coupling any gap is at most 0.05 eV."]}, "run_times": {"relaxation_and_ground_state": ["The learned potential PET-OMat, first guess at the structure, which DFT may not use (14 atoms): 11 s on 4 vCPUs (AMD EPYC).", "r²SCAN single point (14 atoms, 36 k-points, spin-polarised): 8.0 min on 4 vCPUs (Intel Xeon).", "r²SCAN single point, 5 runs (spin-polarised, light settings): from 54 s to 1.8 min (both of those: 28 atoms, 48 k-points) on 16 vCPUs (Intel Xeon), summing to 5.7 min.", "r²SCAN relaxation, 4 runs (spin-polarised): from 3.8 min (14 atoms, 120 k-points, 12 steps) to 9.8 min (28 atoms, 60 k-points, 7 steps) on 16 vCPUs, summing to 27 min.", "r²SCAN single point (14 atoms, 96 k-points, light settings): 27 s on 4 vCPUs (Intel Xeon).", "r²SCAN single point, 21 runs (spin-polarised): from 12 s (14 atoms, 96 k-points, light settings) to 61 s (14 atoms, 270 k-points) on 16 vCPUs, summing to 12 min.", "r²SCAN single point with band energies, 2 runs (14 atoms, 270 k-points, spin-polarised): 1.8 min (bands at 44 k-points) and 2.4 min (bands at 217 k-points) on 16 vCPUs (Intel Xeon).", "r²SCAN single point with density of states (14 atoms, 75 k-points, 600-point k-mesh for the density of states, spin-polarised): 75 s on 16 vCPUs (Intel Xeon).", "r²SCAN+SOC single point with density of states (14 atoms, 75 k-points, 600-point k-mesh for the density of states): 32 min on 16 vCPUs (Intel Xeon).", "r²SCAN+SOC single point with band energies, 2 runs (14 atoms, 75 k-points): 70 s (with a search for the band edges over many further k-points) and 1.9 min (bands at 15 k-points) on 16 vCPUs (Intel Xeon).", "Together these used 23 vCPU-hours."]}}